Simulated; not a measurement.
{"formula": "Pd2P2O7", "space_group": "C2/m", "property": "effective masses", "method": {"name": "r²SCAN without spin–orbit coupling or phonons, as the bare bands' conductivity masses, averaged over each edge's carriers at 300 K", "program": "The DFT code and BoltzTraP2 26.3.1"}, "notes": ["A carrier's mass is the harmonic mean over directions.", "The distance to the next band is the least at one k-point, among the states within 0.1 eV of the edge.", "Coordinates of k are in the reciprocal axes of the conventional cell."], "caution": "Some of these results are doubtful; see the notes after them.", "structure": {"cell": {"a": 7.978, "b": 8.468, "c": 4.498, "beta": 113.31}, "sites": [["Pd", "4g", 0, 0.3137, 0], ["P", "4i", 0.1746, 0, 0.4175], ["O", "2c", 0, 0, 0.5], ["O", "4i", 0.342, 0, 0.7476], ["O", "8j", 0.1802, 0.1491, 0.2387]], "relaxed_in": "r²SCAN", "starting_structure": "a calculated one from the Alexandria database"}, "values": {"electron_mass_mₑ": 1.1, "electron_masses_by_direction_mₑ": {"along b": 0.53, "at 24° from [101]": 1.1, "at 9° from [10−1]": 37}, "electron_density_of_states_mass_mₑ": 2.4, "effective_density_of_conduction_states_at_300_K_per_cm3": 9.4e+19, "conduction_bottom_at": "near k = (0.86, 0, −0.41)", "distance_to_the_next_conduction_band_eV": 0.63, "hole_mass_mₑ": 4.8, "hole_masses_by_direction_mₑ": {"along b": 3.4, "at 17° from a": 5.3, "at 17° from the normal to the ab plane": 7.4}, "hole_density_of_states_mass_mₑ": 7.6, "effective_density_of_valence_states_at_300_K_per_cm3": 5.3e+20, "valence_top_at": "near k = (0.86, 0, −0.41)", "distance_to_the_next_valence_band_eV": 0.1}, "ground_state": {"method": "r²SCAN", "program": "dft", "energy_above_hull_meV_per_atom": 46, "magnetic_order": "none"}, "notes_on_the_results": {"notes": ["The gap of these bands, 1.04 eV, is well under HSE06's with spin–orbit coupling, 2.77, so their edges may be other states than the real ones, or have other shapes.", "The remaining notes are on the crystal's structure and ground state.", "The crystal lies 46 meV per atom above another structure of this formula, one from the Materials Project in space group C2/c.", "In our tests on compounds of Rh, Ir, Pd, Pt or Au with oxygen or a halogen, so narrow a gap in r²SCAN was typically 45 to 65% narrower than HSE06's, which may itself be too wide."], "on_the_method": {"known_error": "We have no test on bands as narrow as its holes', whose masses depend strongly on the functional, and whose real carriers often hop as small polarons."}}, "run_times": {"this_property": ["r²SCAN single point with band energies, 2 runs (11 atoms, 75 k-points): 7 s (bands at 1 k-point) and 13 s (bands at 113 k-points) on 4 vCPUs (AMD EPYC).", "r²SCAN single point with band energies, 4 runs (11 atoms, 75 k-points): from 7 s (bands at 257 k-points) to 14 s (bands at 320 k-points) on 16 vCPUs (AMD EPYC), summing to 42 s.", "BoltzTraP2, band interpolation and Boltzmann transport (11 atoms, 5 bands, 615 irreducible k-points): 8 s on 4 vCPUs (Intel Xeon).", "Together these used 13 vCPU-minutes."]}}